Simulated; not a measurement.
{"material": "amorphous La₃₁Zr₃₁Y₂₀Ta₁₈ oxide", "nominal_atomic_percent": {"La": 10.93, "O": 64.73, "Ta": 6.35, "Y": 7.05, "Zr": 10.93}, "how_its_cells_were_made": "The learned potential PET-MAD-S 1.6 cooled 6 melts of about 99 atoms (starting temperature 4000 to 4300 K) at 87 to 260 K/ps, with its pressure corrected to DFT's, to 45% of their starting temperature, and then to 300 K in a few ps. VASP, in r²SCAN+rVV10 without spin, then relaxed each glass's atoms and volume at 0 K. Springs kept the hot anions from pairing. So fast a quench leaves more disorder than a real glass has, and the composition may really crystallise or unmix.", "cell": "Number 4 of 6. One cell's values scatter about the glass's.", "atoms_in_the_cell": {"La": 11, "O": 64, "Ta": 6, "Y": 7, "Zr": 11}, "structure": {"method": "A learned potential's quench, last relaxed in r²SCAN+rVV10 by our DFT code.", "cubic_cell_side_angstrom": 11.208, "positions_angstrom": {"La": [[7.23, 9.37, 0.31], [4.94, 1.18, 0.38], [8.49, 3.84, 8.21], [10.94, 6.37, 6.14], [1.55, 0.75, 9.9], [3.37, 9.12, 1.28], [1.16, 6.44, 2.8], [3.69, 2.41, 3.35], [6.44, 6.68, 6.18], [3.79, 1.34, 6.86], [5.52, 9.92, 3.9]], "O": [[10.44, 9.95, 6.55], [3.44, 2.5, 9.28], [6.4, 5.05, 8.58], [0.16, 1.22, 7.52], [0.65, 2.98, 10.73], [1.98, 5.27, 7.34], [3.13, 6.02, 1.29], [7.49, 11.19, 4.02], [0.45, 9.92, 8.83], [1.37, 9.01, 2.87], [10.49, 0.5, 10.1], [2.5, 8.19, 9.26], [10.46, 6.94, 1.66], [6.09, 11.02, 9.95], [7.53, 5.75, 4.28], [4.76, 7.72, 2.92], [8.57, 3.55, 10.71], [10.93, 7.49, 8.27], [0.89, 6.21, 10.52], [8.97, 10.94, 0.86], [1.49, 5.44, 4.84], [5.77, 3.26, 10.54], [3.29, 11.17, 2.89], [4.97, 7.61, 8.23], [8.43, 1.44, 8.94], [8.21, 9.96, 8.64], [9.95, 7.79, 4.48], [1.13, 9.0, 0.28], [9.44, 5.65, 9.6], [5.59, 10.37, 1.62], [7.39, 7.52, 9.89], [10.22, 5.29, 3.88], [6.96, 8.65, 5.21], [3.94, 4.76, 3.97], [5.46, 10.62, 7.33], [1.92, 8.09, 6.54], [2.76, 2.52, 1.06], [7.5, 2.8, 3.46], [5.23, 3.62, 2.01], [4.97, 8.29, 10.87], [9.94, 8.38, 10.48], [4.37, 3.82, 6.97], [10.13, 4.1, 6.37], [5.17, 1.25, 4.92], [10.37, 10.66, 3.38], [8.46, 5.05, 1.78], [9.56, 2.05, 4.66], [8.58, 6.74, 7.25], [1.65, 0.03, 5.37], [0.86, 4.41, 1.64], [2.49, 2.85, 5.49], [7.31, 1.72, 0.97], [2.77, 10.82, 7.98], [1.1, 2.03, 3.39], [3.92, 5.31, 9.47], [5.97, 2.0, 8.02], [0.85, 0.46, 1.29], [8.06, 0.44, 6.6], [8.32, 8.57, 2.25], [3.42, 10.8, 10.79], [4.07, 6.36, 6.07], [10.06, 2.46, 1.41], [7.47, 3.52, 6.09], [6.03, 5.76, 0.67]], "Ta": [[0.81, 2.38, 1.5], [9.08, 7.33, 8.99], [6.92, 0.18, 8.22], [0.69, 8.03, 9.95], [3.03, 4.74, 5.71], [4.98, 3.62, 8.83]], "Y": [[8.94, 9.69, 4.97], [10.2, 4.91, 0.4], [4.34, 9.64, 9.12], [8.87, 1.04, 2.72], [0.25, 2.32, 5.66], [10.47, 9.33, 1.48], [2.33, 4.49, 10.94]], "Zr": [[7.12, 1.69, 5.22], [4.76, 5.81, 2.33], [9.02, 1.54, 10.94], [8.87, 6.78, 3.04], [8.8, 4.05, 4.56], [1.3, 10.95, 3.37], [7.04, 3.79, 1.07], [1.25, 9.91, 6.91], [5.61, 6.57, 10.02], [9.96, 11.12, 8.22], [3.07, 6.89, 7.77]]}}, "density": {"method": "The volume that VASP's r²SCAN+rVV10 gave after the learned potential's quench.", "known_error": "It was 4% from the measured density (root mean square) in 45 oxide glasses and dense films.", "g_per_cm3": 6.21}, "thermal_conductivity": {"method": "Calculated by the harmonic theory of Allen and Feldman, in r²SCAN+rVV10 without spin, by our plane-wave PAW DFT code. That relaxed the cell's atoms again at its volume, to 0.003 eV/Å, and found its force constants by perturbation theory, at 500 eV and Γ. They were interpolated to 4×4×4 wavevectors, with the long-ranged forces of the Born charges. A mode's diffusivity sums its couplings to the others by the heat flux, and we gave that sum's delta function a Gaussian's standard deviation of 1 meV, which is four spacings of the lower half of the modes. The modes have Bose–Einstein statistics, and the structure is frozen at every temperature. Anharmonicity, the long free paths of sound waves, any electrons' heat and a film's interfaces are left out.", "known_error": "It usually reads low, and it failed its check on films. For about 55 bulk oxide glasses at room temperature, it gave a median 0.8 of the measured value, and 0.65 to 1.1 for eight in ten. About a quarter of those were measured as diffusivities, which we multiplied by our own heat capacities. For 19 oxide and nitride films the median was 0.8 too, but that range was 0.5 to 1.6, and it predicted the changes between one laboratory's films no better than assuming none. In–Zn and In–Ga–Zn oxides read 0.45 to 0.75, and no oxide of Hf or Zr could be checked. Other temperatures are nearly unchecked, and the cold values can be much lower still, as Si₃N₄'s was at 100 K.", "at_300_k_w_per_m_k": 0.817, "along_x_y_and_z_at_300_k_w_per_m_k": [0.839, 0.79, 0.822], "by_temperature_w_per_m_k": {"100 K": 0.426, "150 K": 0.58, "200 K": 0.689, "250 K": 0.765, "300 K": 0.817, "400 K": 0.881, "500 K": 0.915, "600 K": 0.935}}, "dielectric_response": {"method": "Perturbation theory in r²SCAN+rVV10 by our DFT code, on a shifted 2×2×2 mesh, with the ions' part from the harmonic modes at Γ. One soft mode can dominate that part in a cell.", "known_error": "These weren't themselves checked against measurements. In 356 oxide cells both constants were a median 2% above those of a method in VASP, whose static constant erred by about 25% against measured oxides. That one was 1.6 to 1.8 times too high for five of nine films with much La or Zr, and only 0.4 to 0.6 of the four highest measured constants, those of Nb₂O₅, SrTa₂O₆, LaLuO₃ and a bismuth borate.", "electronic_dielectric_constant": 4.31, "static_dielectric_constant": 24.2, "mean_born_charges_e": {"La": 4.27, "O": -2.58, "Ta": 6.08, "Y": 3.87, "Zr": 4.94}}, "notes_on_the_results": {"remarks": ["2 of the 6 melts showed Bragg peaks at first, and ended amorphous only when cooled again, faster."]}, "run_times": ["r²SCAN+rVV10 relaxation, perturbation theory with a field and Allen–Feldman sums in our DFT code (99 atoms): 680 s on 16 vCPUs (AMD EPYC)."]}